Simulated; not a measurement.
{"formula": "Ca2SnMoO6", "space_group": "P2_1/c", "property": "infrared spectrum", "method": {"name": "r²SCAN, from the harmonic vibrations at Γ and the Born charges, with those charges from Berry phases, and with the electronic permittivity in HSE06", "program": "dft", "known_error": "In our tests of r²SCAN on 200 measured infrared and Raman lines of 41 crystals, half of the frequencies were within 1.6% and nine in ten within 7%, soft ones worst, but no intensity was compared with a measurement; none of those tests was on a magnet."}, "notes": ["In our tests HSE06's electronic permittivity was 5% below the measured one in MnO, and 7 to 25% below PBEsol+U's in four oxides.", "By symmetry, the optical modes are 12Ag + 12Bg, seen in Raman spectra alone; and 17Au + 16Bu, seen in infrared spectra alone.", "Only a few kinds of bond are examined in naming a mode's motion, so it may also stretch others.", "The lines are at their harmonic, transverse frequencies. Stability away from Γ wasn't calculated. Intensities are areas, averaged over directions and for a mole of the formula as it's written. A relative one has the largest as 100, and is null where symmetry forbids the line. Brackets give the direction of the field that is absorbed. Only the main shares of the kinetic energy are given.", "The values leave out spin–orbit coupling.", "The remaining notes are on the crystal's structure and ground state.", "r²SCAN can choose the wrong magnetic order, or give one to a crystal that really has none."], "caution": "Some of these results are doubtful; see the notes after them.", "structure": {"cell": {"a": 5.463, "b": 5.714, "c": 9.493, "beta": 124.65}, "sites": [["Ca", "4e", 0.2653, 0.0546, 0.7497], ["Sn", "2a", 0, 0, 0], ["Mo", "2d", 0.5, 0, 0.5], ["O", "4e", 0.1536, 0.0389, 0.2548], ["O", "4e", 0.2519, 0.6975, 0.05], ["O", "4e", 0.3552, 0.1972, 0.0544]], "relaxed_in": "r²SCAN", "starting_structure": "a calculated one from the Alexandria database"}, "values": {"infrared_active_lines": 33, "strongest_line_cm-1": 332, "its_intensity_km_per_mol": 1305, "total_intensity_km_per_mol": 9853, "highest_polar_longitudinal_frequency_cm-1": 741, "lines": [{"frequency_cm-1": 112, "symmetry": "Au (∥ b)", "relative_intensity": 0, "raman_active": false, "kinetic_energy": "Sn 33%, O 27%, Mo 24%"}, {"frequency_cm-1": 116, "symmetry": "Bu (⊥ b)", "relative_intensity": 10, "raman_active": false, "kinetic_energy": "Sn 44%, O 30%, Mo 23%"}, {"frequency_cm-1": 144, "symmetry": "Au (∥ b)", "relative_intensity": 3, "raman_active": false, "kinetic_energy": "Ca 41%, Sn 31%, Mo 18%"}, {"frequency_cm-1": 153, "symmetry": "Bu (⊥ b)", "relative_intensity": 3, "raman_active": false, "kinetic_energy": "Ca 52%, Mo 18%, Sn 16%"}, {"frequency_cm-1": 154, "symmetry": "Au (∥ b)", "relative_intensity": 0, "raman_active": false, "kinetic_energy": "Sn 50%, Mo 33%"}, {"frequency_cm-1": 161, "symmetry": "Ag", "relative_intensity": null, "raman_active": true, "kinetic_energy": "O 64%, Ca 36%"}, {"frequency_cm-1": 168, "symmetry": "Bu (⊥ b)", "relative_intensity": 33, "raman_active": false, "kinetic_energy": "Ca 55%, O 20%"}, {"frequency_cm-1": 171, "symmetry": "Au (∥ b)", "relative_intensity": 2, "raman_active": false, "kinetic_energy": "Ca 73%, Mo 16%"}, {"frequency_cm-1": 178, "symmetry": "Ag", "relative_intensity": null, "raman_active": true, "kinetic_energy": "Ca 77%, O 23%"}, {"frequency_cm-1": 182, "symmetry": "Bg", "relative_intensity": null, "raman_active": true, "kinetic_energy": "Ca 65%, O 35%"}, {"frequency_cm-1": 182, "symmetry": "Ag", "relative_intensity": null, "raman_active": true, "kinetic_energy": "Ca 84%, O 16%"}, {"frequency_cm-1": 187, "symmetry": "Bg", "relative_intensity": null, "raman_active": true, "kinetic_energy": "O 53%, Ca 47%"}, {"frequency_cm-1": 200, "symmetry": "Bu (⊥ b)", "relative_intensity": 20, "raman_active": false, "kinetic_energy": "Ca 54%, O 28%"}, {"frequency_cm-1": 209, "symmetry": "Au (∥ b)", "relative_intensity": 4, "raman_active": false, "kinetic_energy": "O 64%, Mo 16%"}, {"frequency_cm-1": 215, "symmetry": "Au (∥ b)", "relative_intensity": 0, "raman_active": false, "kinetic_energy": "Ca 53%, Sn 22%, O 18%"}, {"frequency_cm-1": 216, "symmetry": "Bg", "relative_intensity": null, "raman_active": true, "kinetic_energy": "O 62%, Ca 38%"}, {"frequency_cm-1": 227, "symmetry": "Au (∥ b)", "relative_intensity": 2, "raman_active": false, "kinetic_energy": "O 42%, Mo 31%, Sn 19%"}, {"frequency_cm-1": 228, "symmetry": "Bg", "relative_intensity": null, "raman_active": true, "kinetic_energy": "Ca 59%, O 41%"}, {"frequency_cm-1": 237, "symmetry": "Bu (⊥ b)", "relative_intensity": 50, "raman_active": false, "kinetic_energy": "O 44%, Sn 31%, Mo 20%"}, {"frequency_cm-1": 250, "symmetry": "Bu (⊥ b)", "relative_intensity": 50, "raman_active": false, "kinetic_energy": "O 36%, Sn 33%, Mo 31%"}, {"frequency_cm-1": 255, "symmetry": "Bg", "relative_intensity": null, "raman_active": true, "kinetic_energy": "Ca 65%, O 35%"}, {"frequency_cm-1": 256, "symmetry": "Ag", "relative_intensity": null, "raman_active": true, "kinetic_energy": "Ca 64%, O 36%"}, {"frequency_cm-1": 272, "symmetry": "Au (∥ b)", "relative_intensity": 28, "raman_active": false, "kinetic_energy": "O 33%, Mo 29%, Sn 28%"}, {"frequency_cm-1": 279, "symmetry": "Bu (⊥ b)", "relative_intensity": 1, "raman_active": false, "kinetic_energy": "Mo 40%, O 30%, Sn 16%"}, {"frequency_cm-1": 283, "symmetry": "Au (∥ b)", "relative_intensity": 0, "raman_active": false, "kinetic_energy": "O 77%"}, {"frequency_cm-1": 284, "symmetry": "Bu (⊥ b)", "relative_intensity": 2, "raman_active": false, "kinetic_energy": "Sn 35%, Mo 23%, O 21%"}, {"frequency_cm-1": 284, "symmetry": "Ag", "relative_intensity": null, "raman_active": true, "kinetic_energy": "O 95%"}, {"frequency_cm-1": 290, "symmetry": "Ag", "relative_intensity": null, "raman_active": true, "kinetic_energy": "O 76%, Ca 24%"}, {"frequency_cm-1": 306, "symmetry": "Bu (⊥ b)", "relative_intensity": 1, "raman_active": false, "kinetic_energy": "O 49%, Ca 35%"}, {"frequency_cm-1": 319, "symmetry": "Au (∥ b)", "relative_intensity": 2, "raman_active": false, "kinetic_energy": "Ca 44%, O 22%, Sn 17%"}, {"frequency_cm-1": 326, "symmetry": "Bg", "relative_intensity": null, "raman_active": true, "kinetic_energy": "O 93%"}, {"frequency_cm-1": 332, "symmetry": "Au (∥ b)", "relative_intensity": 100, "raman_active": false, "kinetic_energy": "O 58%, Mo 36%"}, {"frequency_cm-1": 356, "symmetry": "Bg", "relative_intensity": null, "raman_active": true, "kinetic_energy": "O 86%"}, {"frequency_cm-1": 364, "symmetry": "Ag", "relative_intensity": null, "raman_active": true, "kinetic_energy": "O 91%"}, {"frequency_cm-1": 376, "symmetry": "Bu (⊥ b)", "relative_intensity": 50, "raman_active": false, "kinetic_energy": "O 57%, Mo 20%, Sn 16%"}, {"frequency_cm-1": 383, "symmetry": "Au (∥ b)", "relative_intensity": 0, "raman_active": false, "kinetic_energy": "O 80%"}, {"frequency_cm-1": 388, "symmetry": "Bu (⊥ b)", "relative_intensity": 72, "raman_active": false, "kinetic_energy": "O 73%, Mo 18%"}, {"frequency_cm-1": 402, "symmetry": "Bu (⊥ b)", "relative_intensity": 54, "raman_active": false, "kinetic_energy": "O 70%, Mo 16%"}, {"frequency_cm-1": 420, "symmetry": "Ag", "relative_intensity": null, "raman_active": true, "kinetic_energy": "O 100%"}, {"frequency_cm-1": 423, "symmetry": "Au (∥ b)", "relative_intensity": 0, "raman_active": false, "kinetic_energy": "O 74%"}, {"frequency_cm-1": 424, "symmetry": "Bu (⊥ b)", "relative_intensity": 0, "raman_active": false, "kinetic_energy": "O 94%"}, {"frequency_cm-1": 438, "symmetry": "Bg", "relative_intensity": null, "raman_active": true, "kinetic_energy": "O 98%"}, {"frequency_cm-1": 443, "symmetry": "Ag", "relative_intensity": null, "raman_active": true, "kinetic_energy": "O 100%"}, {"frequency_cm-1": 450, "symmetry": "Bg", "relative_intensity": null, "raman_active": true, "kinetic_energy": "O 99%"}, {"frequency_cm-1": 474, "symmetry": "Au (∥ b)", "relative_intensity": 18, "raman_active": false, "kinetic_energy": "O 81%"}, {"frequency_cm-1": 527, "symmetry": "Ag", "relative_intensity": null, "raman_active": true, "kinetic_energy": "O 100%", "motion": "stretches Mo–O and Sn–O"}, {"frequency_cm-1": 537, "symmetry": "Bg", "relative_intensity": null, "raman_active": true, "kinetic_energy": "O 99%", "motion": "stretches Mo–O and Sn–O"}, {"frequency_cm-1": 546, "symmetry": "Ag", "relative_intensity": null, "raman_active": true, "kinetic_energy": "O 100%", "motion": "stretches Mo–O and Sn–O"}, {"frequency_cm-1": 547, "symmetry": "Bu (⊥ b)", "relative_intensity": 17, "raman_active": false, "kinetic_energy": "O 95%", "motion": "stretches Sn–O and Mo–O"}, {"frequency_cm-1": 551, "symmetry": "Au (∥ b)", "relative_intensity": 29, "raman_active": false, "kinetic_energy": "O 94%", "motion": "stretches Mo–O and Sn–O"}, {"frequency_cm-1": 567, "symmetry": "Au (∥ b)", "relative_intensity": 5, "raman_active": false, "kinetic_energy": "O 93%", "motion": "stretches Mo–O and Sn–O"}, {"frequency_cm-1": 573, "symmetry": "Bu (⊥ b)", "relative_intensity": 93, "raman_active": false, "kinetic_energy": "O 95%", "motion": "stretches Mo–O and Sn–O"}, {"frequency_cm-1": 583, "symmetry": "Au (∥ b)", "relative_intensity": 45, "raman_active": false, "kinetic_energy": "O 94%", "motion": "stretches Sn–O and Mo–O"}, {"frequency_cm-1": 588, "symmetry": "Bu (⊥ b)", "relative_intensity": 56, "raman_active": false, "kinetic_energy": "O 95%", "motion": "stretches Sn–O and Mo–O"}, {"frequency_cm-1": 673, "symmetry": "Bg", "relative_intensity": null, "raman_active": true, "kinetic_energy": "O 99%", "motion": "stretches Mo–O and Sn–O"}, {"frequency_cm-1": 690, "symmetry": "Bg", "relative_intensity": null, "raman_active": true, "kinetic_energy": "O 99%", "motion": "stretches Sn–O and Mo–O"}, {"frequency_cm-1": 729, "symmetry": "Ag", "relative_intensity": null, "raman_active": true, "kinetic_energy": "O 100%", "motion": "stretches Mo–O and Sn–O"}]}, "ground_state": {"method": "r²SCAN", "program": "dft", "energy_above_hull_meV_per_atom": 87, "magnetic_order": "ferromagnetic"}, "notes_on_the_results": {"notes": ["The second strongest line, at 573 cm⁻¹, is 93% as strong as the strongest, so a small error could make them change places.", "The Born charges, as means over directions and each element's atoms, are 2.45 for Ca, 4.83 for Sn, 4.90 for Mo and −2.44 for O. A line's dipole needn't follow from the mean Born charges, since their principal values run from 3.74 to 5.64 for Mo and from −4.05 to −1.51 for O.", "The remaining notes are on the crystal's structure and ground state.", "Without a U, the gap in r²SCAN of a compound with moments on an open d shell can be several times too narrow."]}, "run_times": {"this_property": ["r²SCAN finite-difference Γ-point phonons with their ground state (20 atoms, 160 k-points, spin-polarised): 26 min on 16 vCPUs (Intel Xeon).", "r²SCAN single point with Berry-phase polarisation, 31 runs (20 atoms, 245 k-points, spin-polarised): 32 s to 4.7 min each on 16 vCPUs, summing to 53 min.", "HSE06 single point (20 atoms, 36 k-points, spin-polarised): 74 s on 16 vCPUs (Intel Xeon).", "HSE06 DFPT permittivity and Born charges with their ground state (20 atoms, 36 k-points, further k-points of its own for the field's response, spin-polarised): 8.1 min on 32 vCPUs (Intel Xeon).", "Together these used 26 vCPU-hours."]}}